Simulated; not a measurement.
{"formula": "Sr2Hf3O8", "space_group": "C2/m", "property": "band gap's change with temperature", "method": {"name": "the non-adiabatic theory of Allen, Heine and Cardona, with r²SCAN's electrons and harmonic phonons from displaced atoms in a supercell, and a learned potential's thermal expansion", "program": "VASP 6.6.1, with our DFT code for the Born charges, the electronic permittivity and the expansion's effect on the gap; UPET 0.3.1 for the learned potentials; phonopy 4.13.0 to test the phonons; and our own scripts for the force constants, the longest polar waves, Fröhlich's estimate and the expansion", "known_error": "In our tests on tetrahedral group IV, III–V and II–VI semiconductors, 12 slopes near 300 K were typically 12% off measurement, mostly too gentle, and 15 zero-point shifts 40% off (most against the values in Miglio et al., arXiv:2011.12765), mostly too large in size, but other crystals may err far more: in LiH the method missed nearly all of the gap's measured fall from 0 to 300 K."}, "notes": ["Each shift, and each change of the cell, is from the static crystal, whose atoms are at rest. A band edge's shift is positive upward in energy. The edges' wave vectors are the ground state's, and a real or warm crystal may order its valleys otherwise. Excitons, spin–orbit coupling and the phonons' anharmonicity are left out.", "The thermal expansion is by the quasi-harmonic approximation to first order, in the learned potential PET-OMAD, on a structure that the potential relaxed and DFT didn't. Its strains are put on the cell that is given, and DFT gives their effect on the gap.", "Such potentials' expansions are typically 10 to 20% off measurement, and sometimes far more, and they often err on which axis expands more.", "The phonons were calculated in one supercell, of 52 atoms and with one wave vector for its electrons, and interpolated to a mesh of 12×12×16, with a correction for longer polar waves.", "A broadening of the levels by 20 meV leaves the polar phonons' part of the slope unsure by about 20%, and usually too steep.", "With Hf, spin–orbit coupling can change an edge and its shift.", "Fröhlich's binding, αħω, is what the field of the polar phonons alone would give a carrier at its band edge, and is only for comparison. Its mass is the square of the mean of √m over directions and over the edge's bands, a polar phonon's energy from the edge.", "A band edge's k is in the reciprocal vectors of the cell that is given.", "The gap at 300 K is the ground state's gap without spin–orbit coupling plus the shift, so it has that gap's error.", "The remaining notes are on the crystal's structure and ground state.", "The gap in r²SCAN is typically 20 to 30% too narrow, by our tests."], "caution": "Some of these results are doubtful; see the notes after them.", "values": {"slope_at_300_K_meV_per_K": -0.8, "zero_point_shift_meV": -578, "shift_at_300_K_meV": -706, "change_from_0_to_300_K_meV": -128, "band_gap_at_300_K_in_r²SCAN_eV": 4.14, "by_vibrations_at_a_fixed_lattice": {"slope_at_300_K_meV_per_K": -0.8, "zero_point_shift_meV": -577, "shift_at_300_K_meV": -706}, "by_thermal_expansion": {"slope_at_300_K_meV_per_K": 0.0, "zero_point_shift_meV": -1, "shift_at_300_K_meV": 0}, "valence_edge_at_a_fixed_lattice": {"at": "a point near k = (0, 0.49, 0.5)", "slope_at_300_K_meV_per_K": 0.52, "zero_point_shift_meV": 324, "shift_at_300_K_meV": 414}, "conduction_edge_at_a_fixed_lattice": {"at": "the zone-boundary point k = (0, 0, 0.5)", "slope_at_300_K_meV_per_K": -0.28, "zero_point_shift_meV": -253, "shift_at_300_K_meV": -293}, "frohlich_coupling": {"hole": 5.5, "electron": 3.5}, "frohlich_binding_meV": {"hole": 368, "electron": 240}, "frohlich_mass_m_e": {"hole": 3.3, "electron": 1.4}, "mean_electronic_permittivity": 3.5, "mean_static_permittivity": 13.5, "mean_polar_phonon_meV": 68, "mean_phonon_meV": 41, "rms_displacement_along_one_axis_pm": {"O": {"0 K": 5.4, "300 K": 8.4}, "Sr": {"0 K": 3.9, "300 K": 8.1}, "Hf": {"0 K": 2.9, "300 K": 7.0}}, "volume_change_in_a_learned_potential_percent": {"0 K": 0.55, "300 K": 0.82}, "axes_change_at_300_K_in_a_learned_potential_percent": {"a": 0.43, "b": 0.46, "c": 0.06}}, "structure": {"cell": {"a": 11.859, "b": 6.515, "c": 5.451, "beta": 110.71}, "sites": [["Sr", "4i", 0.2798, 0, 0.8409], ["Hf", "2a", 0, 0, 0], ["Hf", "4h", 0, 0.2629, 0.5], ["O", "4i", 0.0961, 0, 0.4071], ["O", "4i", 0.3969, 0, 0.5445], ["O", "8j", 0.1027, 0.2169, 0.8912]], "relaxed_in": "r²SCAN", "starting_structure": "a calculated one from the Alexandria database"}, "ground_state": {"method": "r²SCAN", "program": "our DFT code", "energy_above_hull_meV_per_atom": 69, "band_gap_eV": 4.85, "band_gap_with_spin_orbit_eV": 4.85, "magnetic_order": "none"}, "notes_on_the_results": {"notes": ["A second learned potential, PET-MAD, gives its own expansion, likewise of a structure that it relaxed, which moves the gap by −2 meV at 0 K and −4 meV at 300 K, with a slope of −0.009 meV/K.", "Halving that mesh moves the shifts at 0 and 300 K by 4 and 8 meV, and the slope by 0.04 meV/K.", "Another valley lies close to the conduction edge, and may shift differently.", "The valence edge's shift was taken 0.10 Å⁻¹ from it, at the nearest point that the sums' meshes hold, which makes it less sure.", "In VASP's runs for the vibrations, the gap between the wave vectors of the ground state's edges is 4.83 eV before any shift."]}, "run_times": {"this_property": ["Our DFT code, r²SCAN single point, 8 runs (13 atoms): from 8 s (48 k-points) to 24 s (216 k-points) on 4 vCPUs (AMD EPYC), summing to 2.7 min.", "Our DFT code, r²SCAN DFPT permittivity and Born charges with their ground state (13 atoms, 48 k-points, further k-points of its own for the field's response): 15 s on 16 vCPUs (AMD EPYC).", "The learned potential PET-OMAD, relaxation, and quasi-harmonic phonons in supercells (13-atom unit cell): 2.8 min on 4 vCPUs (AMD EPYC).", "Our DFT code, r²SCAN single point with band energies, 7 runs (13 atoms, 48 k-points): from 17 s to 21 s (both of those: bands at 62 k-points) on 4 vCPUs (AMD EPYC), summing to 2.2 min.", "The learned potential PET-MAD, relaxation, and quasi-harmonic phonons in supercells (13-atom unit cell): 4.5 min on 4 vCPUs (AMD EPYC).", "Our DFT code, r²SCAN single point with band energies, 6 runs (13 atoms, 48 k-points): from 9 s (bands at 19 k-points) to 15 s (bands at 25 k-points) on 4 vCPUs (AMD EPYC), summing to 66 s."]}}